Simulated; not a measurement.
{"formula": "Cu5AuZnGa2", "space_group": "Cmc2_1", "property": "plasma frequency and Fermi velocity", "method": {"name": "r²SCAN", "program": "The DFT code and BoltzTraP2 26.3.1", "known_error": "In our tests on 28 metals, its plasma frequencies missed the measured ones by 13% in the median and were mostly too high, most of all in the magnets Fe and FeSn, at 1.7 and 2.6 times the measured."}, "notes": ["BoltzTraP2 interpolated the bands from 7060 irreducible k-points. The sums over the Fermi surface are at 300 K, without spin–orbit coupling. The plasma frequency is Drude's, unscreened. All electrons are taken to have one mean free path λ, which isn't calculated. Correlations that make electrons heavier are left out."], "values": {"plasma_frequency_eV": 6.09, "rms_fermi_velocity_1e5_m_per_s": 8.38, "resistivity_times_mean_free_path_1e-16_ohm_m2": 11.6, "lowest_plasma_frequency_eV": 5.44, "highest_plasma_frequency_eV": 6.59, "resistivity_times_mean_free_path_along_best_axis_1e-16_ohm_m2": 10.3, "resistivity_times_mean_free_path_along_worst_axis_1e-16_ohm_m2": 14.2}, "structure": {"cell": {"a": 3.745, "b": 12.867, "c": 10.184}, "sites": [["Cu", "4a", 0, 0.0047, 0], ["Cu", "4a", 0, 0.2008, 0.0614], ["Cu", "4a", 0, 0.3895, 0.1183], ["Cu", "4a", 0, 0.4127, 0.8752], ["Cu", "4a", 0, 0.4135, 0.6297], ["Au", "4a", 0, 0.3721, 0.3734], ["Zn", "4a", 0, 0.241, 0.7424], ["Ga", "4a", 0, -0.0005, 0.7469], ["Ga", "4a", 0, 0.1888, 0.474]], "relaxed_in": "r²SCAN", "starting_structure": "a calculated one from the Alexandria database"}, "ground_state": {"method": "r²SCAN", "program": "dft", "energy_above_hull_meV_per_atom": 82, "magnetic_order": "none"}, "notes_on_the_results": {"notes": ["The plasma frequency is 6.59 eV along a, 6.17 along c and 5.44 along b, with a root mean square of 6.09. On their own k-mesh, these sums have 0.28 states per eV and atom at the Fermi level.", "The resistivity times λ is 10.3 × 10⁻¹⁶ Ω m² along a, 11.1 along c and 14.2 along b, with a harmonic mean of 11.6."]}, "run_times": {"this_property": ["r²SCAN single point with band energies, 27 runs (18 atoms, 180 k-points): from 33 s (bands at 68 k-points) to 4.9 min (bands at 588 k-points) on 16 vCPUs, summing to 66 min.", "BoltzTraP2, band interpolation and Boltzmann transport, 5 runs (18 atoms, 10 bands): from 10 s (68 irreducible k-points) to 43 s (2,665 irreducible k-points) on 4 vCPUs (Intel Xeon), summing to 1.7 min.", "BoltzTraP2, band interpolation and Boltzmann transport (18 atoms, 10 bands, 7,060 irreducible k-points): 3.0 min on 32 vCPUs (AMD EPYC).", "Together these used 19 vCPU-hours."]}}